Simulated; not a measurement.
{"formula": "Zn3P2S8", "space_group": "P-4n2", "property": "the band gap in LAK, TASK, mTASK or HLE17, semilocal stand-ins for a hybrid", "method": {"name": "a meta-GGA made for gaps, starting from the crystal as relaxed in r²SCAN", "program": "VASP 6.6.1", "settings": {"functional": "HLE17"}, "run_in": "HLE17", "in_general": "Each meta-GGA is self-consistent on the ground state's structure and magnetic order, without spin–orbit coupling. Against measured gaps, our mean signed errors for s–p semiconductors and for insulators over 4.5 eV were: TASK +0.1 and −0.5 eV, mTASK +0.4 and +0.5, LAK −0.2 and −2.4, HLE17 −0.3 and −1.7, and r²SCAN −0.6 and −2.5. All were low for oxides with empty d shells, and TASK averaged −0.7 in oxides and fluorides. VASP gives the levels, and our own scripts find the band edges. Any check in GPAW calls Libxc through a wrapper of our own for LAK and HLE17, and makes some of its PAW files afresh.", "caveats": ["HLE17's authors scaled its exchange and correlation empirically, partly to match semiconductors' measured band gaps, and this crystal may have been among those used."]}, "structure": {"cell": {"a": 7.833, "c": 9.096}, "sites": [["Zn", "2a", 0, 0, 0], ["Zn", "4h", 0, 0.5, 0.0154], ["P", "4f", 0.2423, 0.2577, 0.25], ["S", "8i", 0.0235, 0.7485, 0.8622], ["S", "8i", 0.0312, 0.237, 0.3749]], "relaxed_in": "r²SCAN", "starting_structure": "a measured one from the Crystallography Open Database"}, "values": {"band_gap_in_HLE17_in_eV": 2.93, "excess_of_the_least_direct_gap_over_the_band_gap_in_HLE17_in_eV": 0}, "notes_on_the_results": {"notes": ["Band gap in HLE17, by VASP, on the structure that r²SCAN gave: 2.93 eV, direct, at Γ.", "Band gap in r²SCAN itself, by our DFT code in the ground state: 2.72 eV, direct, at Γ."]}, "run_times": {"this_calculation": ["VASP, HLE17 ground state and band-edge search (26 atoms, 3×3×3 k-mesh): 9.2 min on 16 vCPUs (Intel Xeon)."]}}